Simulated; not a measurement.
{"formula": "Ba3Mg2As4", "space_group": "C2/m", "property": "lattice thermal conductivity", "of": {"temperature_K": 600}, "method": {"name": "the phonons' Boltzmann equation with three-phonon, four-phonon and isotope scattering but none by electrons, and wave-like tunnelling between branches, on forces from r²SCAN+rVV10", "program": "The DFT code, phono3py 4.13 and FourPhonon 1.3, with our own scripts for the force constants", "known_error": "In our test of r²SCAN near 300 K on 44 crystals that are bonded in three dimensions, it lay typically 13% above single crystals' measured values and 50% above polycrystals', and one in ten was off by a factor of 2. None of those was a metal or a magnet, or held hydrogen."}, "notes": ["The crystal is taken as perfectly ordered, and any mixing of its elements on one kind of site, as in a solid solution, would usually lower the conductivity, and greatly if their masses differ widely.", "The conductivity is a mean over directions, for the perfect lattice as it is at 0 K, whether or not that survives to this temperature.", "The force constants were fitted to the forces in 158 randomly displaced supercells, without the long-range forces of Born charges, which need a gap.", "The strongest bonds set the cubic forces' share, which says little of a loosely held atom.", "The carriers' medians are weighted by the heat that each mode carries, and that of the free path needn't be the product of the other two. These medians follow whichever modes still carry the heat, so more scattering can raise them.", "Branches are counted from the lowest at each wavevector.", "The phonons' mesh has 1,350 wavevectors, and a listed mode's share of the heat is that of all its equivalent wavevectors together. The modes nearest Γ also stand for the longer waves that the mesh misses, so their shares, and those of the lowest frequencies, depend on the mesh.", "Tunnelling between branches is in the conductivity, and is left out of the shares of the heat and of the medians.", "An element's sites are numbered in the order in which the structure lists them.", "The heat capacity and the diffusivity too are the vibrations' alone.", "The supercells' electrons are smeared by 0.2 eV, which weakens any anomaly that comes from the Fermi surface.", "Wavevectors q are in the reciprocal axes of the conventional cell."], "caution": "The crystal's structure or ground state is in some doubt; see the notes after the results.", "values": {"conductivity_W_per_m_K": 1.1, "conductivity_by_axis_W_per_m_K": {"a": 0.99, "b": 1.5, "c": 0.87}, "principal_conductivities_W_per_m_K": [0.87, 1.0, 1.5], "isotopically_pure_conductivity_W_per_m_K": 1.1, "conductivity_in_100_nm_grains_W_per_m_K": 0.94, "conductivity_by_axis_within_one_100_nm_grain_W_per_m_K": {"a": 0.8, "b": 1.3, "c": 0.71}, "frequency_below_which_heat_is_carried_in_100_nm_grains_cm-1": {"50%": 50, "90%": 106}, "percent_of_heat_by_the_lowest_three_branches_in_100_nm_grains": 66, "lattice_thermal_diffusivity_mm2_per_s": 0.82, "isochoric_heat_capacity_MJ_per_m3_K": 1.4, "heat_carriers": {"median_free_path_nm": 12, "median_speed_km_per_s": 2.0, "median_lifetime_ps": 4.9, "percent_of_heat_capacity_that_carries_half_the_heat": 1.1}, "frequency_below_which_heat_is_carried_cm-1": {"50%": 43, "90%": 99}, "percent_of_heat_by_frequency_cm-1": {"0 to 20": 18, "20 to 40": 29, "40 to 60": 22, "60 to 80": 13, "80 to 100": 8, "100 to 120": 5, "120 to 140": 2, "over 140": 3}, "percent_of_heat_by_branch": {"1": 24, "2": 21, "3": 27, "4": 4, "5": 3, "6": 2, "7 to 27": 19}, "modes_that_carry_the_most_heat": [{"branch": 3, "at": "q = (0, 1/15, 0)", "equivalent_wavevectors": 2, "frequency_cm-1": 20, "speed_km_per_s": 4.0, "lifetime_ps": 46, "percent_of_heat": 3.3}, {"branch": 3, "at": "q = (0, 0, 1/9)", "equivalent_wavevectors": 2, "frequency_cm-1": 21, "speed_km_per_s": 3.9, "lifetime_ps": 26, "percent_of_heat": 1.7}, {"branch": 3, "at": "q = (1/5, 1/15, 0)", "equivalent_wavevectors": 4, "frequency_cm-1": 27, "speed_km_per_s": 4.0, "lifetime_ps": 14, "percent_of_heat": 1.7}, {"branch": 3, "at": "q = (1/5, 0, 0)", "equivalent_wavevectors": 2, "frequency_cm-1": 18, "speed_km_per_s": 4.2, "lifetime_ps": 27, "percent_of_heat": 1.6}, {"branch": 2, "at": "q = (1/5, 1/15, 0)", "equivalent_wavevectors": 4, "frequency_cm-1": 16, "speed_km_per_s": 2.5, "lifetime_ps": 30, "percent_of_heat": 1.3}, {"branch": 1, "at": "q = (0, 1/15, 1/9)", "equivalent_wavevectors": 4, "frequency_cm-1": 15, "speed_km_per_s": 2.0, "lifetime_ps": 42, "percent_of_heat": 1.3}, {"branch": 1, "at": "q = (1/5, 1/15, −1/9)", "equivalent_wavevectors": 4, "frequency_cm-1": 15, "speed_km_per_s": 2.0, "lifetime_ps": 40, "percent_of_heat": 1.2}, {"branch": 3, "at": "q = (1/5, 0, −1/9)", "equivalent_wavevectors": 2, "frequency_cm-1": 21, "speed_km_per_s": 3.8, "lifetime_ps": 18, "percent_of_heat": 1.2}], "heat_capacity_weighted_anharmonic_linewidth_percent_of_frequency": 3.4, "cubic_forces_at_classical_thermal_displacements_percent_of_harmonic": 28, "four_phonon_percent_of_heat_carrying_phonons_scattering": 14, "tunnelling_percent_of_conductivity": 10}, "structure": {"cell": {"a": 17.124, "b": 4.563, "c": 7.296, "beta": 112.28}, "sites": [["Ba", "2a", 0, 0, 0], ["Ba", "4i", 0.1403, 0, 0.5642], ["Mg", "4i", 0.3237, 0, 0.0252], ["As", "4i", 0.207, 0, 0.1822], ["As", "4i", 0.4873, 0, 0.3204]], "relaxed_in": "r²SCAN+rVV10", "starting_structure": "a calculated one, made by putting other elements into a structure from the Materials Project or the Crystallography Open Database and relaxing it with the learned potential PET-OMat"}, "ground_state": {"method": "r²SCAN+rVV10", "program": "dft", "energy_above_hull_meV_per_atom": 7, "magnetic_order": "none"}, "notes_on_the_results": {"notes": ["The direction of the lowest principal value lies 9° from c.", "In r²SCAN+rVV10 the crystal has no gap, or one of under 0.1 eV. Heat that electrons carry, which is most of a good metal's, is left out, and so is their scattering of phonons. In our test, InAs, InSb and black phosphorus, whose calculated gaps are under 0.1 eV, came within 13% of their measured conductivities. Cu, TiC and θ-TaN came within 15% of the lattice's part in published calculations that have that scattering, but W was 4 times as high. Al was about 2 to 3.5 times as high as published even without it. TiN, HfN, TaC and NbC, which were checked for their high values, were 4 to 9 times as high as published lattice parts.", "The conductivity would be 23% higher without four-phonon scattering, and 2% lower in the relaxation-time approximation.", "Our own correction for the longest sound waves, which phono3py's mesh samples poorly, gives 9% of the conductivity.", "The grains' walls are taken to scatter every phonon. The conductivity in grains includes 0.12 W/(m K) of tunnelling, which was calculated again with the walls' scattering added to the modes' widths. The values by axis within one grain include tunnelling.", "Tunnelling isn't calculated again for the mean values without four-phonon scattering and with one isotope of each element, but is held at 0.12 W/(m K).", "By the fitted force constants, the lowest optical mode at Γ is 57 cm⁻¹, moving the atoms mostly along b, with 97% of its kinetic energy on Ba (78% on Ba1 and 20% on Ba2); and the lowest mode of the waves that double the cell, at q = (1, 0, 1/2), is 41 cm⁻¹, moving the atoms mostly along b, with 54% of its kinetic energy on Ba (54% on Ba2) and 39% on As (22% on As1 and 18% on As2). A mode can be low because its atoms are heavy, so these shares needn't show which atom is held most loosely.", "A separate calculation of its harmonic spectrum, by frozen waves, found no imaginary mode at its own wavevectors.", "The remaining notes are on the crystal's structure and ground state.", "The ground state's bands, in r²SCAN+rVV10, touch or overlap only slightly, and that functional can close a real gap."]}, "run_times": {"this_property": ["Drawing of randomly displaced supercells: 2 s on 4 vCPUs (AMD EPYC).", "r²SCAN+rVV10 single point, 162 runs: from 14 s (36 atoms, 18 k-points) to 73 s (45 atoms, 40 k-points) on 16 vCPUs, summing to 63 min.", "phono3py and FourPhonon, phonon Boltzmann transport with three-phonon scattering and randomly sampled four-phonon processes, after a fit of force constants to given forces (9 atoms, 1,350 three-phonon q-points): 5.9 min on 16 vCPUs (AMD EPYC).", "Together these used 18 vCPU-hours."]}}